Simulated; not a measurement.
{"formula": "NdScO3", "space_group": "Pnma", "property": "the gap in a hybrid whose share of exact exchange follows the crystal's screening", "method": {"name": "a dielectric-dependent hybrid, starting from the crystal as relaxed in r²SCAN", "program": "dft", "run_in": "DD-r²SCANH", "in_general": "DD-r²SCANH is r²SCAN with a share 1/ε∞ of exact exchange at every range. Elements beyond Ni bring spin–orbit coupling, except beside some lanthanides. Zero-point motion, narrowing wide gaps by up to 1 eV, is omitted. Allowing for both, over 39 solids (Riemelmoser et al., 2026, Nat. Commun. 17, 8323) its mean error was 0.1 eV for gaps under 4.5 eV and 0.4 above. HSE06 rivals it only below 2 eV. The DFT code gives the permittivity and the levels, and our own scripts find the band edges among them.", "caveats": ["This hybrid has no fitted number, but its authors chose r²SCAN as its base by agreement with measured band gaps, and this crystal may have been among those compared.", "Our PAW files hold the 4f electrons of Nd in the core, as those of a trivalent ion, so its 4f moments and levels are left out unless a method treats that shell by name."]}, "notes": ["The DFT code calculated the crystal as relaxed in r²SCAN, with no atom moved, in the dielectric-dependent hybrid DD-r²SCANH, which here is r²SCAN with 22.1% exact exchange at every range.", "The 4f electrons of Nd are held in the core, so this is the gap between the other bands, and any 4f level inside it is missed. The hybrid's stated error wasn't measured on such crystals.", "The DFT code can't include spin–orbit coupling with that core."], "values": {"band_gap_by_DD-r²SCANH_in_eV": 7.02, "excess_of_the_least_direct_gap_over_the_band_gap_by_DD-r²SCANH_in_eV": 0, "electronic_permittivity_by_r²SCAN": 4.53}, "structure": {"cell": {"a": 5.8, "b": 8.02, "c": 5.579}, "sites": [["Nd", "4c", 0.0562, 0.25, 0.4844], ["Sc", "4a", 0, 0, 0], ["O", "4c", 0.4602, 0.25, 0.6081], ["O", "8d", 0.2002, 0.5572, 0.6991]], "relaxed_in": "r²SCAN", "starting_structure": "a measured one from the Crystallography Open Database"}, "notes_on_the_results": {"notes": ["That share is the inverse of the electronic permittivity, which by perturbation theory in r²SCAN is 4.53, the mean of the principal values 4.39, 4.57 and 4.62.", "Band gap in DD-r²SCANH, without spin–orbit coupling: 7.02 eV, direct, at Γ."]}, "run_times": {"this_calculation": ["r²SCAN DFPT permittivity and Born charges with their ground state (20 atoms, 36 k-points, 144-point k-mesh for the field's response in a reduced basis): 1.9 min on 16 vCPUs (AMD EPYC).", "r²SCAN-based global hybrid single point with band energies (20 atoms, 24 k-points, bands at 6 k-points): 84 s on 16 vCPUs (AMD EPYC).", "Together these used 52 vCPU-minutes."]}}